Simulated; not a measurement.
{"formula": "Zr2MoRu5B2", "space_group": "P4/mbm", "property": "relaxed structure and formation energy", "method": {"name": "r²SCAN", "program": "dft", "known_error": "On alloys and other crystals with few anions or none in our tests, it missed measured formation enthalpies by 0.05 eV per atom and volumes by 1.5% on average. Its competing phases and elements may have used any of our builds. Put on one zero, their energies agreed within 0.13 meV per atom in nine of ten, but about one magnetic run in fifty ended in another state."}, "notes": ["A learned potential took the relaxation's first steps, and DFT finished it. No distortion of lower symmetry was looked for, except any that an order of spins or orbitals brings, so the crystal may be unstable against one.", "The hull is built from a list of measured and predicted phases of these elements, in the same method. Most of those were relaxed by a learned potential and then loosely by DFT, which in a few left the potential's cell as it was.", "In our tests the cohesive energies of 22 transition metals missed by 0.4 eV per atom on average, and a compound carries its elements' errors in proportion.", "The states at the Fermi level are averaged over about 0.1 eV.", "A label such as Ru1 counts that element's sites, in the structure's order.", "Our list of phases has no other structure of this formula, so none was compared."], "values": {"formation_energy_eV_per_atom": -0.598, "energy_above_hull_meV_per_atom": 0, "cohesive_energy_eV_per_atom": 6.69, "band_gap_eV": 0.0, "states_at_fermi_level_per_eV_per_atom": 0.29, "unenhanced_sommerfeld_coefficient_mJ_per_K2_per_mol_of_atoms": 0.68, "density_g_per_cm3": 9.83, "volume_Å3_per_atom": 13.6, "magnetic_order": "none", "dimensions_of_bonding": 3, "is_polar": false, "nearest_neighbours_Å": {"Ru–B": 2.22, "Mo–Ru": 2.64, "Zr–B": 2.7}, "neighbours": {"Zr": "3 B (1 at 2.70 and 2 at 2.85 Å), 10 Ru (2 at 2.80, 4 at 2.86 and 4 at 2.96 Å), 2 Zr at 3.07 Å and 2 Mo at 3.47 Å", "Mo": "8 Ru at 2.64 Å, 2 Mo at 3.07 Å and 4 Zr at 3.47 Å", "Ru1": "4 B at 2.23 Å, 6 Ru (4 at 2.75 and 2 at 3.07 Å) and 4 Zr at 2.80 Å", "Ru2": "2 B at 2.22 Å (87° apart), 2 Mo at 2.64 Å, 6 Ru at 2.75 to 3.07 Å and 4 Zr (2 at 2.86 and 2 at 2.96 Å)", "B": "6 Ru (4 at 2.22 and 2 at 2.23 Å) and 3 Zr (1 at 2.70 and 2 at 2.85 Å)"}, "lowest_mixture_of_other_formulas": [{"formula": "Zr3Ru5B2", "space_group": "P4/mbm", "share_of_atoms": 0.667, "formation_energy_eV_per_atom": -0.678, "structure_is_from": "Alexandria"}, {"formula": "MoB", "space_group": "I4_1/amd", "share_of_atoms": 0.133, "formation_energy_eV_per_atom": -0.525, "structure_is_from": "the Materials Project"}, {"formula": "MoRu7", "space_group": "P-3m1", "share_of_atoms": 0.133, "formation_energy_eV_per_atom": -0.035, "structure_is_from": "our own calculations"}, {"formula": "MoRu3", "space_group": "P6_3/mmc", "share_of_atoms": 0.067, "formation_energy_eV_per_atom": -0.05, "structure_is_from": "the Materials Project"}], "energy_above_that_mixture_meV_per_atom": -68}, "structure": {"cell": {"a": 9.42, "c": 3.065}, "sites": [["Zr", "4g", 0.1759, 0.6759, 0], ["Mo", "2a", 0, 0, 0], ["Ru", "2c", 0, 0.5, 0.5], ["Ru", "8j", 0.0708, 0.2165, 0.5], ["B", "4g", 0.3788, 0.8788, 0]], "relaxed_in": "r²SCAN", "before_relaxation": {"source": "a calculated one from the Alexandria database", "space_group": "P4/mbm", "cell": {"a": 9.501, "c": 3.076}, "sites": [["Zr", "4g", 0.176, 0.676, 0], ["Mo", "2a", 0, 0, 0], ["Ru", "2c", 0, 0.5, 0.5], ["Ru", "8j", 0.0704, 0.2172, 0.5], ["B", "4g", 0.3789, 0.8789, 0]]}}, "notes_on_the_results": {"notes": ["The formation energy is relative to ω-Zr (lower in r²SCAN than its usual form), bcc Mo, hcp Ru and α-rhombohedral B.", "The relaxed crystal is itself among the listed phases, one from Alexandria.", "No lower state came from starting with parallel or opposed spins.", "Its electrons could fill whole bands, but these overlap the next by at least 0.85 eV."]}, "run_times": {"relaxation_and_ground_state": ["The learned potential PET-MAD, first guess at the structure, which DFT may not use (20 atoms): 16 s on 4 vCPUs (Intel Xeon).", "r²SCAN single point, 6 runs (20 atoms): from 18 s (32 k-points, spin-polarised) to 46 s (112 k-points, spin-polarised, light settings) on 4 vCPUs, summing to 3.2 min.", "r²SCAN single point, 5 runs: from 9 s (20 atoms, 324 k-points) to 42 s (40 atoms, 72 k-points, spin-polarised, light settings) on 16 vCPUs, summing to 1.7 min.", "r²SCAN relaxation (20 atoms, 144 k-points, 5 steps): 10 s on 16 vCPUs (AMD EPYC).", "r²SCAN single point with band energies (20 atoms, 162 k-points, bands at 114 k-points): 14 s on 16 vCPUs (AMD EPYC).", "Together these used 48 vCPU-minutes."]}}